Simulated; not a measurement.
{"step": "AlF2I* → AlF2* + I*", "face": "Al₃Ti(110)", "about": "Part of a network of reactions for the thermal atomic layer deposition of Al3Ti on itself. The slab was cut from the crystal at rev-vdW-DF2's lattice (a = 3.833, c = 8.610 Å), and is 8.1 Å thick, with its lowest 57% of atoms held and Al outermost. In rev-vdW-DF2 it had the lowest surface energy of 23 endings of 9 low-index faces that aren't polar, each in its smallest cell, at chemical potentials midway between those of the film's equilibria with its two neighbouring solids. In rev-vdW-DF2's tests of this slab with Cl, CO and an adatom, a finer k-mesh than the energies' moved an energy of adsorption by up to 0.03 eV (1.9%), a wider cell (where the site was the same) by 0.007 eV (0.5%), and more held layers by 0.07 eV (4.5%), where the percentages are of those energies' mean size.", "method": "Plane-wave PAW DFT in our DFT code. rev-vdW-DF2 made the structures and vibrations, from starts that learned potentials proposed, and r²SCAN+rVV10, optB88-vdW and RPBE are single points on those structures. optB88-vdW is close kin to rev-vdW-DF2, so their agreement shows little, and RPBE has no dispersion, so it binds large fragments too weakly. A star marks what is adsorbed. Each fragment is alone in its cell on a clean face, where a film that grows is crowded and rough. Energies are electronic, with no zero-point energy unless they say so. The slab is Al66Ti18, with its lowest 48 atoms held, in a cell of 1.40 nm² by 25 Å, with a dipole correction. Its k-mesh is 2×2 shifted for structures and 3×3 shifted for energies, which are extrapolated from a Gaussian smearing of 0.2 eV. Each energy had a search for lower electronic states. rev-vdW-DF2's also tested for a magnet, and the other methods have spin only where it found one. Wavenumbers are with the slab held still, so by the reduced mass the stretch of a bond to one of its atoms is too low, by up to about half where that atom is much the lighter. Reactants and products are each at their lowest found, and apart, from runs that aren't among those timed here. Free molecules and solids were relaxed in rev-vdW-DF2 too, in cells and meshes of their own, and each method has one cutoff for them and the slab. Atoms count as bonded within 1.22 times the sum of their covalent radii plus 0.1 Å, and hollows of different stacking aren't told apart.", "search": "The learned potential PET-MAD began 18 scans and 40 guesses with the bonds half made, and refined the lowest, which it also tried at 24 other places. Another learned potential climbed from 32 copies of the lowest tops. DFT tried 4 of the lowest paths, and a lower one may exist. Moves between sites and conformers are taken to be faster than the step. One calculator jumped between all these structures, which is the likely cause of any warning on its trajectory's energy.", "known_errors": ["Against 15 barriers of small molecules on Ru, Rh, Ir and NiAl, derived from measurements (three are those of functionals that match molecular beams, one of them RPBE), the mean absolute error was 0.41 eV (46% of the mean size) in rev-vdW-DF2, 0.50 (55%) in r²SCAN+rVV10, 0.35 (39%) in optB88-vdW and 0.16 (18%) in RPBE. On average rev-vdW-DF2 put the 7 from the gas 0.56 eV (77%) too low, the 5 splittings on the surface 0.29 eV (31%) too low and the 3 recombinations 0.28 eV (22%) too high. In rev-vdW-DF2, 29 differences between them of over 0.2 eV (0.87 on average) were 58% off, and 86% had the right sign. So rev-vdW-DF2 missed our pass mark (0.2 eV and 25%, with differences under 50% off and 85% right in sign). RPBE met it. Trends between faces are barely tested. No measured case had a halogen, a precursor or a large ligand, or was on Mo or a silicide.", "In all 26 whole reactions that were checked against tabulated enthalpies (of metal halides, carbonyls and RuO₄), all four methods put the way from the gaseous precursor to the film too far uphill, by a mean 1.6 to 1.9 eV a molecule (47% to 57% of the mean size). Their spread doesn't show this error, and how it's shared among the steps is unknown.", "A random 162 steps were searched again on PET-MAD alone, about three times as hard and from another seed. In rev-vdW-DF2 its top was over 0.1 eV lower (about 14% of a typical barrier) in 24, and that much higher in 11. Only 10 of the lower ones were converged saddles that lead to the products, and those were at most 0.5 eV lower.", "As a test of the program alone, VASP made r²SCAN+rVV10 single points on the same structures for 1099 steps of smaller fragments without spin. Its barriers differed from our DFT code's by a mean 0.004 eV (0.6% of their mean size), and by at most 0.03."], "outcome": "The top is a saddle that was converged on DFT's forces, with a negative curvature along its mode. DFT relaxations from its two sides gave the structures before and after it. Those could stop at 0.05 eV/Å, so either may be a shelf and no true minimum.", "top_above_the_reactants_eV": {"rev-vdW-DF2": 0.25, "r²SCAN+rVV10": 0.3, "optB88-vdW": 0.28, "RPBE": 0.22, "range": "0.08 eV, 30% of their mean size (0.05 eV without RPBE)"}, "top_above_the_free_molecule_eV": {"rev-vdW-DF2": -2.03, "r²SCAN+rVV10": -2.2, "optB88-vdW": -2.02, "RPBE": -1.31, "range": "0.89 eV, 47% of their mean size (0.18 eV without RPBE)", "signs": "agree"}, "reaction_energy_eV": {"rev-vdW-DF2": 0.23, "r²SCAN+rVV10": 0.29, "optB88-vdW": 0.26, "RPBE": 0.14, "range": "0.15 eV, 65% of their mean size (0.06 eV without RPBE)", "signs": "agree"}, "rates": {"about": "By transition-state theory, at kT/h over the highest in free energy of the top and the two sides, with no tunnelling, diffusion or count of equivalent paths. Where two fragments meet, a constant is per site, and is to be multiplied by both coverages. The adsorbate's atoms vibrate harmonically on a rigid slab, with imaginary modes and those under 50 cm⁻¹ raised to that, which understates the entropy of what is loosely bound.", "°C": [200, 300, 400], "forward": {"rev-vdW-DF2_zero_point_change_to_the_top_eV": -0.01, "rev-vdW-DF2_prefactor_over_the_top_at_300_°C_per_s": "6.0e+12", "log10_rate_constant_per_s": {"rev-vdW-DF2": [10.2, 10.6, 11.0], "r²SCAN+rVV10": [9.6, 10.2, 10.6], "optB88-vdW": [9.9, 10.4, 10.8], "RPBE": [10.5, 11.0, 11.2], "range": [0.9, 0.8, 0.6], "range_without_RPBE": [0.6, 0.4, 0.4]}}, "backward": {"rev-vdW-DF2_zero_point_change_to_the_top_eV": 0.0, "rev-vdW-DF2_prefactor_over_the_top_at_300_°C_per_s": "1.1e+12", "log10_rate_constant_per_s": {"rev-vdW-DF2": [11.8, 11.9, 11.9], "r²SCAN+rVV10": [11.9, 11.9, 11.9], "optB88-vdW": [11.8, 11.9, 11.9], "RPBE": [11.3, 11.4, 11.5], "range": [0.6, 0.5, 0.4], "range_without_RPBE": [0.1, 0.0, 0.0]}}, "from_the_gas": {"about": "Of an ideal gas that is trapped at every collision, and then either leaves or takes this step, on 15 sites a nm².", "collisions_per_site_and_s_at_10_Pa": [5800.0, 5300.0, 4900.0], "log10_chance_per_collision": {"rev-vdW-DF2": [0.0, 0.0, 0.0], "r²SCAN+rVV10": [0.0, 0.0, 0.0], "optB88-vdW": [0.0, 0.0, 0.0], "RPBE": [0.0, 0.0, 0.0], "range": [0.0, 0.0, 0.0], "range_without_RPBE": [0.0, 0.0, 0.0]}}}, "in_rev-vdW-DF2": {"apart": {"AlF2I*": "Al to 4 Al and 1 Ti; F to 1 Al (×2)", "AlF2*": "Al to 4 Al and 1 Ti; F to 1 Al", "I*": "I to 2 Al"}, "along_the_path": {"before": {"eV_against_the_top_on_the_structures_mesh": -0.25, "parting_Al1–I4_Å": 2.56, "bonded": "Al to 4 Al and 1 Ti; F to 1 Al (×2)"}, "top": {"eV_against_the_top_on_the_structures_mesh": 0.0, "parting_Al1–I4_Å": 3.12, "bonded": "Al to 4 Al and 1 Ti; F to 1 Al; I to 2 Al"}, "after": {"eV_against_the_top_on_the_structures_mesh": -0.04, "parting_Al1–I4_Å": 3.67, "bonded": "Al to 4 Al and 1 Ti; F to 1 Al; I to 2 Al"}}, "at_the_top": {"bonds_to_the_slab_Å": {"Al1–Ti(s)": [2.68], "Al1–Al(s)": [2.78, 2.85, 3.03, 3.09], "F3–Al(s)": [1.89], "I4–Al(s)": [2.77, 3.14]}, "own_bonds_Å": {"Al1–F2": 1.68, "Al1–F3": 1.85, "Al1–I4": 3.12}, "bader_charge_e": -1.22, "bader_charges_e": {"Al1": 1.28, "F2": -0.89, "F3": -0.96, "I4": -0.65}, "work_function_eV": {"clean": 4.3, "with_it": 4.84}, "d_band_centre_of_the_bonded_atoms_when_clean_eV": 1.23, "largest_move_of_a_slab_atom_Å": 0.15, "wavenumbers_cm-1": "32i 28 77 92 102 125 168 184 203 335 461 768", "structure_Å": "Al1 0.00 0.00 1.41; F2 -0.03 0.98 2.77; F3 -1.14 -1.39 1.87; I4 2.35 -1.68 2.57; Ti(s) 0.07 0.16 -1.26; Al(s) -1.37 -2.04 0.11; Al(s) 1.45 2.32 -0.03; Al(s) 1.44 -2.00 -0.02; Al(s) -1.31 2.32 -0.04; Al(s) 4.14 -1.97 0.01"}}, "notes": ["No barrier was sought between the gas and its adsorbed state."], "run_times": ["a search for a fragment's poses with the learned potential PET-MAD (88 atoms): 352 s on 16 vCPUs (AMD EPYC).", "a search for a step's saddles with the learned potential PET-MAD (88 atoms): 622 s on 16 vCPUs (AMD EPYC).", "rev-vdW-DF2 search for a saddle and its ends in our DFT code, with the learned potential PET-MAD choosing the steps, 2 runs (88 atoms): 232 to 1,627 s each on 16 vCPUs (AMD EPYC, Intel Xeon).", "rev-vdW-DF2 relaxation of a slab in our DFT code (84 atoms): 22 s on 16 vCPUs (AMD EPYC).", "rev-vdW-DF2 single point on a slab in our DFT code, with a search for lower electronic states, 3 runs (84 to 88 atoms): 16 to 273 s each on 16 vCPUs (AMD EPYC, Intel Xeon).", "r²SCAN+rVV10 single point on a slab in our DFT code, with a search for lower electronic states, 2 runs (84 to 88 atoms): 87 to 95 s each on 16 vCPUs (AMD EPYC).", "optB88-vdW single point on a slab in our DFT code, with a search for lower electronic states, 2 runs (84 to 88 atoms): 23 to 32 s each on 16 vCPUs (AMD EPYC).", "RPBE single point on a slab in our DFT code, with a search for lower electronic states, 2 runs (84 to 88 atoms): 21 to 33 s each on 16 vCPUs (AMD EPYC).", "searches for saddles and their ends with a learned potential, and not DFT (88 atoms): 7 s on one shared H100.", "rev-vdW-DF2 force constants of an adsorbate by finite differences in our DFT code (88 atoms): 255 s on 16 vCPUs (AMD EPYC)."]}